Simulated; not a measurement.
{"formula": "Sr2ZnNi2(PO4)4", "space_group": "P1", "property": "band gap and magnetic moments under pressure", "method": {"name": "r²SCAN+U (U = 2.4 eV on Ni), from cells of slightly less and more volume with the shape and atoms relaxed, at 0 K", "program": "dft", "known_error": "In our tests of r²SCAN on nine mostly stiff crystals without moments, the gap's dE/d ln V was on average 1.0 eV from the measured one and its dE/dP 7 meV per GPa, though a soft crystal's error per GPa can be many times that, and those tests say nothing of a magnet's slopes."}, "notes": ["The remaining notes are on the crystal's structure and ground state.", "In our tests on oxides, the gap in r²SCAN with a U missed measured ones by 0.5 eV on average, and was about as often too wide as too narrow.", "r²SCAN+U can choose the wrong magnetic order, or give one to a crystal that really has none."], "caution": "The crystal's structure or ground state is in some doubt; see the notes after the results.", "structure": {"cell": {"a": 5.432, "b": 6.932, "c": 9.017, "alpha": 110.42, "beta": 101.4, "gamma": 99.3}, "sites": [["Sr", "1a", 0, 0, 0], ["Sr", "1a", 0.5218, 0.4134, 0.8957], ["Zn", "1a", 0.7513, 0.6895, 0.5511], ["Ni", "1a", 0.1102, 0.3541, 0.3917], ["Ni", "1a", 0.4034, 0.0619, 0.5004], ["P", "1a", 0.1761, 0.6293, 0.1868], ["P", "1a", 0.3444, 0.7808, 0.7078], ["P", "1a", 0.6059, 0.2302, 0.2466], ["P", "1a", 0.9134, 0.1874, 0.6429], ["O", "1a", 0.0343, 0.2138, 0.8176], ["O", "1a", 0.0662, 0.7315, 0.7227], ["O", "1a", 0.1125, 0.4066, 0.1944], ["O", "1a", 0.1437, 0.2605, 0.5744], ["O", "1a", 0.1705, 0.7919, 0.3567], ["O", "1a", 0.3673, 0.6122, 0.5391], ["O", "1a", 0.3787, 0.1557, 0.3101], ["O", "1a", 0.4285, 0.6672, 0.1446], ["O", "1a", 0.4163, 0.0004, 0.7032], ["O", "1a", 0.5009, 0.195, 0.069], ["O", "1a", 0.5424, 0.7583, 0.8413], ["O", "1a", 0.7113, 0.3183, 0.6373], ["O", "1a", 0.7627, 0.957, 0.5241], ["O", "1a", 0.765, 0.4581, 0.365], ["O", "1a", 0.8298, 0.1129, 0.2611], ["O", "1a", 0.9599, 0.6588, 0.0655]], "relaxed_in": "r²SCAN+U (U = 2.4 eV on Ni)", "starting_structure": "a calculated one from the Materials Project"}, "values": {"gap_slope_with_pressure_meV_per_GPa": 23.6, "gap_slope_with_log_volume_eV": -1.7, "least_direct_gap_slope_with_log_volume_eV": -2.34, "log_moment_slope_with_log_volume": 0.6, "hydrostatic_bulk_modulus_GPa": 72.0}, "ground_state": {"method": "r²SCAN+U", "program": "dft", "energy_above_hull_meV_per_atom": 92, "band_gap_eV": 0.27, "magnetic_order": "ferrimagnetic", "kind_of_order_is_decided_in_this_method": false}, "notes_on_the_results": {"notes": ["With 1% less and more volume (steps of 0.01 in ln V), and the shape and atoms relaxed, in the same magnetic order, the pressure changes by +0.74 and −0.70 GPa, which is a bulk modulus of 72.0 GPa. Each 1% of volume changes a by 0.29%, b by 0.43% and c by 0.27%, and the angles too.", "The r²SCAN+U gap changes by +17 meV when squeezed and by −17 meV when stretched, so dE/d ln V is −1.70 eV and dE/dP is 23.6 meV per GPa.", "The least direct gap changes by +23 meV when squeezed and by −23 meV when stretched, so its dE/d ln V is −2.34 eV and its dE/dP is 32.4 meV per GPa.", "The integral of the spin density's size, which is 0.20 μB per atom, changes by −0.60% when squeezed and by +0.60% when stretched, so d ln m/d ln V is 0.60. The net moment doesn't change.", "The remaining notes are on the crystal's structure and ground state.", "Started from a learned potential's guess instead, DFT relaxes the crystal into another form, with space group P1 and 12.15 Å³ per atom, which is 6 meV per atom lower, and which the energy above the hull doesn't count.", "The magnetic order is undecided, since the lowest states are too close to rank with confidence."]}, "run_times": {"this_property": ["r²SCAN+U relaxation in a fixed cell, 9 runs (25 atoms, 140 k-points, spin-polarised): from 2.3 min (4 steps) to 5.8 min (9 steps) on 16 vCPUs (AMD EPYC), summing to 37 min.", "r²SCAN+U single point with band energies, 3 runs (25 atoms, 140 k-points, bands at 247 k-points, spin-polarised): 1.8 to 2.0 min each on 16 vCPUs (AMD EPYC), summing to 5.7 min.", "Together these used 11 vCPU-hours."]}}